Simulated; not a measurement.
{"formula": "Y2VPt3Si4", "space_group": "P-4m2", "property": "orbital make-up of the electronic states", "method": {"name": "r²SCAN, with Löwdin's projections of the states", "program": "our DFT code", "known_error": "In our tests on 61 crystals, our DFT code and VASP agreed within 0.05 eV on a centre and 1 point on a share nine times in ten, but another choice of orbitals often changes a share by 10 to 60% of itself, and typically moves a centre by 0.1 eV, or by 0.3 for an early metal's d and 0.7 for a metal's p."}, "notes": ["Our DFT code projects the states on free atoms' orbitals, made orthogonal by Löwdin's method, and our own script averages over energy, so counts and shares are approximate.", "A shell's centre is the mean energy of the middle 80% of its filled states, over all its element's atoms, and its marks are the means around their 10% and 90% points. Its count includes its share of the bonds, so a formally empty shell has one too.", "Energies are from the Fermi level, and states are counted down to −12 eV, or −17 for Y 4d, V 3d and Si 3p. A shell may have gaps between its marks, so its centre is a mean and needn't be a level. Weight in a distant band can pull a mark far out, and the centre too.", "Densities of states are of both spins, and are converged to about 5%, except beside narrow peaks and in dips. Those at the Fermi level are averaged over about 0.1 eV, so beside a steep edge they take in its tail.", "The rest of the states lies in shells that aren't named, such as most elements' outer s, or in no orbital, as between the atoms. Most metals' empty p shells aren't projected on, so their neighbours' counts and shares take in part of that weight.", "The d shell of Y is wide enough to take in part of the neighbours' states, so its weight in the filled states and at the Fermi level can be too high.", "These states are calculated without spin–orbit coupling, which would split Pt 5d.", "The remaining notes are on the crystal's structure and ground state.", "r²SCAN can give a metal moments that are too large, or that the real one lacks, and can choose the wrong order."], "values": {"filled_shells": {"Y 4d": {"electrons_per_atom": 2.1, "centre_eV": -2.82, "lower_mark_eV": -7.9, "upper_mark_eV": -0.4}, "V 3d": {"electrons_per_atom": 3.9, "centre_eV": -1.57, "lower_mark_eV": -4.5, "upper_mark_eV": -0.3}, "Pt 5d": {"electrons_per_atom": 8.9, "centre_eV": -4.6, "lower_mark_eV": -6.6, "upper_mark_eV": -2.3}, "Si 3p": {"electrons_per_atom": 3.0, "centre_eV": -3.95, "lower_mark_eV": -7.4, "upper_mark_eV": -0.9}}, "states_at_the_fermi_level_per_eV_per_atom": 0.22, "mean_states_per_eV_per_atom_in_ranges_from_the_fermi_level": {"−1.5 to 0 eV": 0.54, "−0.3 to 0 eV": 0.4, "0 to 0.3 eV": 0.3, "0 to 1.5 eV": 0.38}, "shares_at_the_fermi_level_percent": {"Y 4d": 27, "V 3d": 27, "Si 3p": 24, "Pt 5d": 12, "the rest": 11}, "states_at_the_fermi_level_per_eV_per_atom_of_its_element": {"Y 4d": 0.3, "V 3d": 0.59, "Pt 5d": 0.087, "Si 3p": 0.13}}, "structure": {"cell": {"a": 4.123, "c": 10.14}, "sites": [["Y", "2g", 0, 0.5, 0.2534], ["V", "1a", 0, 0, 0], ["Pt", "1b", 0.5, 0.5, 0], ["Pt", "2g", 0, 0.5, 0.6241], ["Si", "1c", 0.5, 0.5, 0.5], ["Si", "1d", 0, 0, 0.5], ["Si", "2g", 0, 0.5, 0.8626]], "relaxed_in": "r²SCAN", "starting_structure": "a calculated one from the Alexandria database"}, "ground_state": {"method": "r²SCAN", "program": "our DFT code", "energy_above_hull_meV_per_atom": 19, "magnetic_order": "antiferromagnetic"}, "notes_on_the_results": {"notes": ["Within 1.5 eV of the Fermi level the density of states, per eV and atom and averaged over about 0.1 eV, is highest (0.67) at −1.25 eV. It stays above half of that from −2.93 to −0.12 eV, which reaches beyond those 1.5 eV. Within 1.5 eV of the Fermi level it is lowest (0.22) at +0.05 eV."]}, "run_times": {"this_property": ["Our DFT code, r²SCAN single point with density of states (20 atoms, 7×7×7 k-mesh, 12×12×12 k-mesh for the density of states, spin-polarised): 3.7 min on 16 vCPUs (AMD EPYC)."]}}